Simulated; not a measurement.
{"formula": "Fe3Ge", "space_group": "Pm-3n", "property": "orbital make-up of the electronic states", "method": {"name": "r²SCAN, with Löwdin's projections of the states", "program": "our DFT code", "known_error": "In our tests on 61 crystals, our DFT code and VASP agreed within 0.05 eV on a centre and 1 point on a share nine times in ten, but another choice of orbitals often changes a share by 10 to 60% of itself, and typically moves a centre by 0.1 eV, or by 0.3 for an early metal's d and 0.7 for a metal's p."}, "notes": ["Our DFT code projects the states on free atoms' orbitals, made orthogonal by Löwdin's method, and our own script averages over energy, so counts and shares are approximate.", "A shell's centre is the mean energy of the middle 80% of its filled states, over all its element's atoms, and its marks are the means around their 10% and 90% points. Its count includes its share of the bonds, so a formally empty shell has one too.", "Energies are from the Fermi level, and states are counted down to −12 eV, or −17 for Ge 4s and Ge 4p. A shell may have gaps between its marks, so its centre is a mean and needn't be a level. Weight in a distant band can pull a mark far out, and the centre too.", "Densities of states are of both spins, and are converged to about 5%, except beside narrow peaks and in dips. Those at the Fermi level are averaged over about 0.1 eV, so beside a steep edge they take in its tail.", "The rest of the states lies in shells that aren't named, such as most elements' outer s, or in no orbital, as between the atoms. Most metals' empty p shells aren't projected on, so their neighbours' counts and shares take in part of that weight.", "The remaining notes are on the crystal's structure and ground state.", "r²SCAN puts the magnetic metals Cr, Fe and Co too low in energy beside many of their compounds, so one that has been made can seem unstable, most of all where that element is among its competing phases.", "r²SCAN can give a metal moments that are too large, or that the real one lacks, and can choose the wrong order."], "structure": {"cell": {"a": 4.629}, "sites": [["Fe", "6c", 0.25, 0, 0.5], ["Ge", "2a", 0, 0, 0]], "relaxed_in": "r²SCAN", "starting_structure": "a calculated one from the Alexandria database"}, "values": {"filled_shells": {"Fe 3d": {"electrons_per_atom": 6.8, "centre_eV": -2.79, "lower_mark_eV": -4.9, "upper_mark_eV": -0.9}, "Ge 4s": {"electrons_per_atom": 1.5, "centre_eV": -9.84, "lower_mark_eV": -11.3, "upper_mark_eV": -3.7}, "Ge 4p": {"electrons_per_atom": 3.4, "centre_eV": -4.4, "lower_mark_eV": -6.6, "upper_mark_eV": -1.2}}, "states_at_the_fermi_level_per_eV_per_atom": 0.33, "mean_states_per_eV_per_atom_in_ranges_from_the_fermi_level": {"−1.5 to 0 eV": 0.79, "−0.3 to 0 eV": 0.4, "0 to 0.3 eV": 0.38, "0 to 1.5 eV": 0.62}, "shares_at_the_fermi_level_percent": {"Fe 3d": 69, "Ge 4p": 17, "Ge 4s": 2, "the rest": 11}, "states_at_the_fermi_level_per_eV_per_atom_of_its_element": {"Fe 3d": 0.3, "Ge 4s": 0.027, "Ge 4p": 0.23}}, "ground_state": {"method": "r²SCAN", "program": "our DFT code", "energy_above_hull_meV_per_atom": 6, "magnetic_order": "ferromagnetic"}, "notes_on_the_results": {"notes": ["Within 1.5 eV of the Fermi level the density of states, per eV and atom and averaged over about 0.1 eV, is highest (1.36) at the upper end of that range. Within 1.5 eV of the Fermi level it is lowest (0.32) at −0.05 eV.", "The remaining notes are on the crystal's structure and ground state.", "The crystal lies 6 meV per atom above another structure of this formula, one from the Materials Project in space group Pm-3m."]}, "run_times": {"this_property": ["Our DFT code, r²SCAN single point with density of states (8 atoms, 8×8×8 k-mesh, 14×14×14 k-mesh for the density of states, spin-polarised): 60 s on 4 vCPUs (AMD EPYC)."]}}